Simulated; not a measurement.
{"formula": "CuN3", "space_group": "I4_1/amd", "property": "relaxed structure and ground state", "method": {"name": "vdW-DF-cx", "program": "VASP 6.6.1", "in_general": "The crystal is relaxed with density functional theory in VASP, a plane-wave PAW code, using vdW-DF-cx, a nonlocal van der Waals functional, with spin. DFT starts from a learned potential's guess (PET-MAD or PET-OMat) where that lies near the starting structure, and from the starting structure too where the guess goes far. A few collinear magnetic orders are tried wherever a moment survives, and the relaxation keeps the starting symmetry unless such an order lowers it. All this is at 0 K, for perfectly ordered crystals, without zero-point energy, spin–orbit coupling or a Hubbard U. VASP gives the energies, forces and stresses, and our own optimiser moves the atoms and the cell, with the stress corrected for the finite cutoff."}, "values": {"volume_Å3_per_atom": 11.67, "density_g_per_cm3": 3.76, "formation_energy_eV_per_atom": 0.552, "band_gap_eV": 0.92, "least_direct_gap_eV": 0.92, "magnetic_order": "none"}, "structure": {"origin_choice": 2, "cell": {"a": 8.027, "c": 5.795}, "sites": [["Cu", "8c", 0, 0, 0], ["N", "8d", 0, 0, 0.5], ["N", "16h", 0, 0.0663, 0.6834]], "relaxed_in": "vdW-DF-cx", "starting_structure": "a measured one from the Crystallography Open Database", "before_relaxation": {"space_group": "I4_1/a", "origin_choice": 2, "cell": {"a": 8.653, "c": 5.594}, "sites": [["Cu", "8c", 0, 0, 0], ["N", "8d", 0, 0, 0.5], ["N", "16f", 0.077, 0.077, 0.375]]}}, "measured": ["The calculation began from the structure of COD 2310148 (Wilsdorf, Acta Crystallographica, 1948, doi:10.1107/S0365110X48000314)."], "notes_on_the_results": {"notes": ["Relaxed CuN₃: space group I4_1/amd, 16 atoms in the primitive cell, 11.67 Å³ per atom, 3.76 g/cm³", "The crystal began in space group I4_1/a with 16 atoms in the primitive cell, and ended within 0.03 Å of this higher symmetry.", "Neighbours: Cu has 6 N (2 at 1.91 and 4 at 2.52 Å, the nearest two 180° apart) [2 more N at 2.90 Å]. N1 has 2 N at 1.19 Å (180° apart). N2 has 1 N at 1.19 Å and 3 Cu (1 at 1.91 and 2 at 2.52 Å). The shortest Cu–Cu distance is 3.19 Å.", "DFT ends in this structure both from the starting structure and from a learned potential's guess.", "Formation energy: 0.552 eV per atom, from fcc Cu (space group Fm-3m) and N₂ molecules.", "Magnetism: no moments survive from a start with parallel spins.", "Band gap (vdW-DF-cx): 0.92 eV, direct, at Γ. The conduction bands are as low at a point near k = (0, 0, 0.54), to within 0.01 eV. Here k is in the reciprocal axes of the conventional cell."]}, "run_times": {"this_calculation": ["The learned potential PET-MAD, first guess at the structure, which DFT may not use (16 atoms): 13 s on 4 vCPUs (Intel Xeon).", "VASP, vdW-DF-cx single point, 4 runs (16 atoms): from 39 s (32 k-points, spin-polarised, light settings) to 72 s (192 k-points) on 32 vCPUs, summing to 3.7 min.", "The learned potential PET-OMat, finite-difference Hessian to precondition DFT's relaxation, 5 runs (16 atoms): 9 to 11 s each on 4 vCPUs (AMD EPYC), summing to 50 s.", "VASP, vdW-DF-cx relaxation, 5 runs (16 atoms): from 92 s (32 k-points, 3 steps) to 6.8 min (3×3×3 k-mesh, 21 steps) on 32 vCPUs, summing to 17 min.", "VASP, vdW-DF-cx single point with band energies (16 atoms, 5×5×5 k-mesh, bands at 127 k-points): 2.3 min on 32 vCPUs (AMD EPYC).", "Together these used 12 vCPU-hours."]}}